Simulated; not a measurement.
{"material": "amorphous SiO₂/largely crystalline HfO₂ with an oxide layer of 75% Ge and 25% Nb", "family": "dipole layers between amorphous silica and largely crystalline hafnia", "design": {"dopant": "Nb", "codopant": "Ge", "share": 75}, "added_cations_1e14_per_cm2": {"Ge": 5.44, "Nb": 1.81}, "method": "Learned potentials made this structure. NEP89 quenched the two films, and PET-MAD relaxed them, and then, with every mass set to 25 u, melted the middle of the stack at 5000 K, held it at 3200 K for 4.5 ps, cooled it to 1400 K in 9 ps and then to 100 K, and relaxed it. r²SCAN at 500 eV (PAW, Γ point, dipole correction) then relaxed it for up to 12 steps, towards 0.12 eV/Å. Atoms tagged 0 stayed where the potentials put them, and those tagged 2 moved as one body. The undoped stacks' and crystalline oxides' values were calculated beforehand in the DFT code, with the same PAW files. A threshold shift is the vacuum step of a blank, which is the same stack with a layer of HfO₂, less this stack's.", "check_against_measurements": "This method missed its check: for six elements, differences between mean shifts were 0.32 V off, where 0.25 was allowed and predicting no change gives 0.44. That supports a large change's direction, and not its size. The other quantities are unchecked. No measured shift was compared for Ge. No measured shift was compared for Nb.", "limits": "There is no silicon channel, gate metal or fixed charge, and the layer was put at the interface by hand. The potentials have no explicit long-range electrostatics. PET-MAD's energies favour large dipoles more than r²SCAN's do, so it probably exaggerates differences between layers. The slab's free faces can set its gap. The melt's height is fixed by an assumed volume for each oxide, which the added thickness mostly repeats.", "note": "This is one small glass. Its step scatters from glass to glass by 0.6 to 1.2 V, depending on the layer, so only the mean of many is a prediction. A state's shares are as the DFT code divides it among the atoms, and another division would give other shares.", "zero_of_the_shifts": "The blank only adds HfO₂ to HfO₂, which should shift nothing, yet its vacuum step lies 0.26 ± 0.05 V from that of the stack with no layer, for an unknown cause. So the zero of these shifts is unsure by about that much, and those from the blank were mostly more negative than the measured ones. This layer's mean shift is negative from the blank and positive from the stack with no layer, so the calculation doesn't show which way it moves a threshold.", "threshold_shift_of_all_cells_V": {"mean": -0.084, "standard_error": 0.078, "cells": 128, "mean_from_the_stack_with_no_layer": 0.18}, "r2SCAN": {"vacuum_step_hafnia_less_silica_eV": -0.33, "slab_gap_eV": 2.756, "highest_filled_state_shares": {"Si": 0.0, "O": 0.95, "Hf": 0.05, "Ge": 0.0, "Nb": 0.0}, "lowest_empty_state_shares": {"Si": 0.01, "O": 0.33, "Hf": 0.04, "Ge": 0.0, "Nb": 0.62}, "threshold_shift_V": -1.503, "largest_force_left_eV_per_angstrom": 3.566, "dopants": {"Ge": {"effective_coordination_number": 4.1, "oxygen_bond_angstrom": 1.764, "share_of_its_oxygens_on_Si": 0.5, "share_of_its_oxygens_on_Hf": 0.41}, "Nb": {"effective_coordination_number": 4.56, "oxygen_bond_angstrom": 1.93, "share_of_its_oxygens_on_Si": 0.45, "share_of_its_oxygens_on_Hf": 0.82}}, "Si_O_Si_bridges": 40, "oxygens_on_one_Si": 17, "O_O_bonds": 0}, "structure_from_the_learned_potentials": {"cell_angstrom": [10.5, 10.5, 30.0], "elements": "Si O O O O Si O Si O O O O O O O O Si O O O O Si Si O Si Si Si Si O O O O O O O O O Si O O O Si Si O O O Si O Si Si Si Si O O Si O O O O O O O Si Si O O Si Si O Si O O Hf O O O Hf O O Hf O Hf Hf Hf O O O Hf Hf Hf O O O O O O O O O O O Hf O Hf Hf O O O Hf Hf O Hf O Hf O O O O O Hf Hf O O O O O Hf O O O O Hf Hf O Hf O O O O O O O Hf Hf Ge O Ge Nb O Ge O O O O O O O O O O Ge Ge O O O O O Nb Ge", "tags": "1111100110011010000000000111011101111111110010011001101101101011000000012121111111212112121212121221222211211111112122222122211122122111222212221111111111111111111111111", "positions_angstrom": [[1.511, 9.321, 11.664], [5.298, 3.342, 10.715], [5.715, 1.014, 18.442], [2.583, 10.16, 12.604], [3.957, 0.157, 10.52], [8.188, 0.898, 7.133], [1.486, 5.811, 5.484], [3.662, 0.744, 11.965], [2.013, 7.757, 11.61], [5.612, 6.841, 7.48], [10.018, 4.666, 8.743], [7.993, 3.162, 10.295], [10.028, 3.734, 14.266], [2.063, 1.444, 8.104], [8.731, 9.178, 10.699], [3.98, 1.221, 6.155], [5.26, 0.381, 6.726], [0.76, 6.857, 7.799], [5.217, 0.581, 8.326], [10.128, 4.132, 6.237], [8.543, 2.496, 7.459], [6.962, 6.324, 8.279], [1.515, 7.2, 6.393], [6.756, 0.891, 6.321], [4.861, 9.972, 9.434], [2.035, 6.105, 11.552], [9.416, 2.418, 10.742], [6.318, 5.705, 16.086], [9.312, 0.175, 6.158], [3.065, 2.255, 11.817], [6.705, 4.746, 12.127], [9.154, 5.749, 12.801], [3.102, 7.544, 6.607], [0.085, 9.458, 12.423], [5.084, 0.717, 12.782], [3.458, 1.092, 14.57], [6.239, 9.414, 10.075], [0.565, 2.747, 15.055], [1.395, 10.197, 10.292], [10.387, 1.78, 9.571], [6.598, 5.419, 9.596], [5.081, 0.501, 14.394], [1.259, 4.335, 6.197], [4.125, 8.691, 8.741], [1.505, 5.719, 10.086], [7.865, 5.227, 7.413], [2.407, 1.551, 6.473], [8.117, 9.952, 13.252], [10.266, 4.568, 12.873], [0.943, 5.465, 8.62], [9.067, 4.085, 7.492], [7.713, 9.168, 9.446], [7.289, 2.892, 17.318], [0.387, 9.993, 8.023], [9.131, 10.06, 11.999], [6.521, 4.575, 19.238], [1.448, 0.438, 5.778], [9.075, 1.14, 11.67], [1.12, 5.45, 12.715], [7.754, 7.709, 8.712], [10.202, 3.523, 11.629], [8.077, 10.421, 8.478], [6.72, 4.157, 10.612], [3.412, 2.789, 14.695], [0.643, 8.482, 5.84], [5.111, 9.277, 6.401], [0.287, 9.986, 6.4], [4.492, 8.036, 7.285], [2.027, 2.975, 5.74], [0.948, 0.635, 9.024], [1.867, 4.512, 7.7], [7.173, 5.296, 14.798], [8.466, 9.758, 22.978], [0.452, 2.158, 19.488], [4.585, 9.751, 24.464], [5.983, 6.323, 20.88], [9.785, 0.799, 20.445], [6.53, 9.571, 17.114], [5.763, 9.931, 20.475], [2.236, 9.777, 19.048], [5.693, 9.487, 14.597], [4.623, 7.788, 20.38], [0.631, 0.996, 24.075], [1.814, 10.377, 15.503], [7.351, 1.009, 22.695], [9.082, 4.586, 19.138], [9.017, 2.735, 20.922], [5.883, 1.004, 24.088], [7.364, 6.309, 19.424], [3.223, 6.242, 22.984], [2.935, 1.2, 18.948], [1.776, 9.744, 24.502], [6.168, 7.903, 18.891], [4.586, 6.245, 24.466], [3.433, 6.242, 20.964], [1.778, 6.241, 24.502], [0.663, 2.923, 16.665], [7.031, 6.257, 24.516], [1.781, 2.742, 24.502], [1.867, 3.981, 18.677], [4.636, 4.501, 22.5], [0.634, 7.994, 24.079], [4.632, 0.999, 22.503], [0.633, 4.494, 24.078], [7.72, 2.986, 19.35], [1.352, 0.433, 17.353], [4.588, 2.753, 24.457], [5.432, 7.071, 15.935], [3.394, 4.794, 17.543], [10.169, 7.852, 20.282], [2.468, 6.251, 16.535], [4.639, 1.291, 20.315], [3.563, 2.925, 16.301], [0.133, 4.283, 20.25], [9.878, 1.008, 22.491], [6.164, 2.578, 20.621], [9.883, 8.003, 22.495], [4.636, 7.994, 22.506], [9.836, 9.758, 24.449], [5.882, 4.504, 24.09], [8.469, 6.257, 22.984], [3.802, 8.572, 18.514], [7.354, 8.006, 22.698], [7.031, 2.755, 24.51], [7.028, 9.755, 24.507], [8.762, 8.026, 18.516], [4.778, 4.563, 20.393], [8.658, 6.61, 20.865], [2.105, 0.994, 22.687], [9.837, 6.252, 24.457], [8.592, 9.589, 20.743], [8.467, 2.758, 22.979], [3.222, 9.745, 22.985], [8.375, 0.989, 19.012], [7.127, 9.839, 19.129], [10.168, 6.467, 16.563], [9.88, 4.506, 22.494], [2.109, 7.992, 22.694], [7.353, 4.511, 22.7], [2.105, 4.493, 22.689], [3.514, 2.888, 20.95], [9.839, 2.754, 24.451], [5.884, 8.001, 24.093], [3.221, 2.746, 22.98], [1.566, 2.223, 18.109], [0.622, 9.764, 20.269], [4.094, 3.705, 11.954], [4.999, 8.615, 16.978], [3.679, 9.655, 16.176], [7.238, 8.767, 14.127], [5.324, 4.55, 16.513], [5.781, 1.5, 15.426], [7.479, 6.131, 17.196], [1.944, 3.286, 14.34], [3.287, 9.651, 20.786], [0.506, 1.162, 14.721], [4.505, 3.257, 18.591], [0.663, 6.164, 20.307], [4.302, 5.912, 18.786], [1.067, 8.142, 18.362], [7.482, 5.838, 13.192], [1.177, 7.344, 16.785], [8.286, 8.267, 15.438], [4.459, 3.532, 13.7], [3.487, 5.342, 11.712], [6.874, 7.46, 13.036], [1.101, 8.587, 15.542], [5.552, 2.433, 17.159], [8.727, 7.361, 16.851]]}, "structure_after_r2SCAN": {"cell_angstrom": [10.5, 10.5, 30.0], "elements": "Si O O O O Si O Si O O O O O O O O Si O O O O Si Si O Si Si Si Si O O O O O O O O O Si O O O Si Si O O O Si O Si Si Si Si O O Si O O O O O O O Si Si O O Si Si O Si O O Hf O O O Hf O O Hf O Hf Hf Hf O O O Hf Hf Hf O O O O O O O O O O O Hf O Hf Hf O O O Hf Hf O Hf O Hf O O O O O Hf Hf O O O O O Hf O O O O Hf Hf O Hf O O O O O O O Hf Hf Ge O Ge Nb O Ge O O O O O O O O O O Ge Ge O O O O O Nb Ge", "tags": "1111100110011010000000000111011101111111110010011001101101101011000000012121111111212112121212121221222211211111112122222122211122122111222212221111111111111111111111111", "positions_angstrom": [[1.564, 9.362, 11.664], [5.371, 3.398, 10.7], [5.923, 1.171, 18.356], [2.552, 10.248, 12.638], [4.023, 0.134, 10.596], [8.188, 0.898, 7.133], [1.486, 5.811, 5.484], [3.722, 0.763, 12.04], [2.12, 7.827, 11.544], [5.612, 6.841, 7.48], [10.018, 4.666, 8.743], [8.066, 3.191, 10.33], [10.096, 3.94, 14.202], [2.063, 1.444, 8.104], [8.771, 9.216, 10.666], [3.98, 1.221, 6.155], [5.26, 0.381, 6.726], [0.76, 6.857, 7.799], [5.217, 0.581, 8.326], [10.128, 4.132, 6.237], [8.543, 2.496, 7.459], [6.962, 6.324, 8.279], [1.515, 7.2, 6.393], [6.756, 0.891, 6.321], [4.861, 9.972, 9.434], [2.135, 6.179, 11.488], [9.514, 2.474, 10.729], [6.66, 5.875, 16.06], [9.312, 0.175, 6.158], [3.184, 2.294, 11.818], [6.787, 4.77, 12.158], [9.247, 5.825, 12.552], [3.102, 7.544, 6.607], [0.125, 9.435, 12.391], [5.022, 0.58, 12.975], [3.397, 1.423, 14.511], [6.248, 9.407, 10.052], [0.649, 3.018, 15.048], [1.432, 10.234, 10.288], [10.418, 1.82, 9.516], [6.675, 5.455, 9.633], [4.949, 0.434, 14.63], [1.259, 4.335, 6.197], [4.125, 8.691, 8.741], [1.535, 5.756, 10.06], [7.865, 5.227, 7.413], [2.407, 1.551, 6.473], [8.198, 10.077, 13.186], [10.37, 4.68, 12.775], [0.943, 5.465, 8.62], [9.067, 4.085, 7.492], [7.725, 9.168, 9.445], [7.489, 3.123, 17.239], [0.387, 9.993, 8.023], [9.211, 10.101, 11.949], [6.833, 4.884, 19.292], [1.448, 0.438, 5.778], [9.251, 1.183, 11.651], [1.225, 5.556, 12.66], [7.754, 7.709, 8.712], [10.34, 3.578, 11.578], [8.077, 10.421, 8.478], [6.799, 4.192, 10.643], [3.495, 3.057, 14.692], [0.643, 8.482, 5.84], [5.111, 9.277, 6.401], [0.287, 9.986, 6.4], [4.492, 8.036, 7.285], [2.027, 2.975, 5.74], [0.948, 0.635, 9.024], [1.867, 4.512, 7.7], [7.519, 5.477, 14.77], [8.814, 10.133, 22.885], [0.775, 2.511, 19.385], [4.933, 10.126, 24.372], [6.295, 6.741, 20.782], [10.106, 1.154, 20.354], [6.973, 9.844, 17.01], [6.114, 10.134, 20.418], [2.55, 10.15, 18.931], [5.962, 9.54, 14.67], [4.974, 8.221, 20.259], [0.979, 1.372, 23.982], [1.934, 10.679, 15.356], [7.699, 1.384, 22.602], [9.382, 4.947, 19.043], [9.35, 3.099, 20.82], [6.23, 1.379, 23.996], [7.684, 6.631, 19.359], [3.571, 6.617, 22.891], [3.211, 1.569, 18.844], [2.124, 10.119, 24.41], [6.469, 8.208, 18.721], [4.933, 6.621, 24.373], [3.763, 6.65, 20.855], [2.126, 6.617, 24.41], [0.74, 3.167, 16.657], [7.378, 6.633, 24.424], [2.128, 3.118, 24.409], [2.179, 4.338, 18.519], [4.983, 4.877, 22.408], [0.981, 8.37, 23.987], [4.979, 1.374, 22.41], [0.98, 4.87, 23.986], [8.04, 3.305, 19.224], [1.701, 0.722, 17.22], [4.936, 3.129, 24.365], [5.799, 7.262, 15.969], [3.717, 5.123, 17.416], [10.512, 8.202, 20.198], [2.828, 6.604, 16.435], [4.933, 1.596, 20.236], [3.71, 3.203, 16.296], [0.422, 4.63, 20.155], [10.226, 1.384, 22.398], [6.58, 2.71, 20.467], [10.23, 8.378, 22.403], [4.983, 8.369, 22.413], [10.183, 10.133, 24.356], [6.23, 4.879, 23.998], [8.816, 6.633, 22.891], [4.133, 9.014, 18.282], [7.701, 8.381, 22.605], [7.379, 3.13, 24.418], [7.376, 10.131, 24.415], [9.076, 8.304, 18.404], [5.038, 4.971, 20.302], [8.982, 6.974, 20.78], [2.452, 1.369, 22.594], [10.185, 6.628, 24.364], [8.935, 9.936, 20.644], [8.814, 3.134, 22.887], [3.569, 10.12, 22.893], [8.704, 1.307, 18.907], [7.461, 10.166, 19.047], [10.526, 6.694, 16.568], [10.228, 4.881, 22.402], [2.457, 8.368, 22.601], [7.701, 4.886, 22.607], [2.453, 4.869, 22.596], [3.872, 3.252, 20.854], [10.187, 3.129, 24.358], [6.232, 8.377, 24.0], [3.569, 3.121, 22.888], [1.88, 2.588, 17.987], [0.941, 10.136, 20.154], [4.165, 3.775, 11.927], [5.45, 8.905, 16.846], [4.144, 10.05, 15.733], [7.434, 8.846, 14.084], [5.591, 4.753, 16.388], [5.758, 1.573, 15.447], [7.831, 6.287, 17.157], [2.031, 3.617, 14.388], [3.639, 10.068, 20.657], [0.574, 1.433, 14.694], [4.845, 3.559, 18.527], [0.975, 6.498, 20.224], [4.62, 6.224, 18.672], [1.399, 8.458, 18.303], [7.623, 5.937, 13.108], [1.501, 7.631, 16.742], [8.598, 8.343, 15.298], [4.546, 3.734, 13.659], [3.578, 5.406, 11.604], [7.004, 7.552, 12.986], [1.388, 8.831, 15.487], [5.75, 2.625, 17.1], [9.051, 7.554, 16.773]]}, "run_times": ["melt and quench of 2 cells with the learned potential PET-MAD, 64 runs (169 atoms): 3,325 to 6,371 s each on 4 vCPUs (AMD EPYC, Intel Xeon).", "r²SCAN relaxation, 128 runs (169 atoms): 109 to 1,990 s each on 16 vCPUs (AMD EPYC, Intel Xeon).", "HSE06 single point, 4 runs (169 atoms): 419 to 728 s each on 16 vCPUs (AMD EPYC, Intel Xeon)."]}